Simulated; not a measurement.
{"material": "amorphous Hf₅₁Y₂₈Al₂₁ oxynitride with 47% N", "nominal_atomic_percent": {"Al": 8.67, "Hf": 21.07, "N": 27.59, "O": 31.11, "Y": 11.57}, "how_its_cells_were_made": "The learned potential PET-MAD-S 1.6 cooled 6 melts of about 100 atoms (starting temperature 4400 to 4500 K) at 98 to 99 K/ps, with its pressure corrected to DFT's, to 45% of their starting temperature, and then to 300 K in a few ps. VASP, in r²SCAN+rVV10 without spin, then relaxed each glass's atoms and volume at 0 K. Springs kept the hot anions from pairing. So fast a quench leaves more disorder than a real glass has, and the composition may really crystallise or unmix.", "cells": 6, "density": {"method": "The volume that VASP's r²SCAN+rVV10 gave after the learned potential's quench.", "known_error": "It was 4% from the measured density (root mean square) in 45 oxide glasses and dense films.", "g_per_cm3": 7.34}, "thermal_conductivity": {"method": "Calculated by the harmonic theory of Allen and Feldman, in r²SCAN+rVV10 without spin, by our plane-wave PAW DFT code. That relaxed each cell's atoms again at its volume, to 0.003 eV/Å, and found its force constants by perturbation theory, at 500 eV and Γ. They were interpolated to 4×4×4 wavevectors, with the long-ranged forces of the Born charges. A mode's diffusivity sums its couplings to the others by the heat flux, and we gave that sum's delta function a Gaussian's standard deviation of 1.1 to 1.2 meV, which is four spacings of the lower half of the modes. The modes have Bose–Einstein statistics, and the structure is frozen at every temperature. Anharmonicity, the long free paths of sound waves, any electrons' heat and a film's interfaces are left out.", "known_error": "It usually reads low, and it failed its check on films. For about 55 bulk oxide glasses at room temperature, it gave a median 0.8 of the measured value, and 0.65 to 1.1 for eight in ten. About a quarter of those were measured as diffusivities, which we multiplied by our own heat capacities. For 19 oxide and nitride films the median was 0.8 too, but that range was 0.5 to 1.6, and it predicted the changes between one laboratory's films no better than assuming none. In–Zn and In–Ga–Zn oxides read 0.45 to 0.75, and no oxide of Hf or Zr could be checked. Other temperatures are nearly unchecked, and the cold values can be much lower still, as Si₃N₄'s was at 100 K.", "numerical_tests": "In tests on three to fourteen oxide cells each, other k-points, a higher cutoff or HSE06 moved the value at 300 K by under 2%. Twice the atoms moved Al₂O₃'s by 2%, and SiO₂'s by −1 ± 8%. VASP's force constants, with our own sum, agreed within 3% in two cells.", "cautions": ["Some of these results are doubtful; see the notes after them."], "at_300_k_w_per_m_k": 0.755, "its_standard_error_over_the_cells": 0.01, "by_cell_at_300_k_w_per_m_k": {"1": 0.783, "2": 0.726, "3": 0.769, "4": 0.773, "5": 0.733, "6": 0.746}, "thermal_diffusivity_at_300_k_mm2_per_s": 0.326, "by_temperature_w_per_m_k": {"100 K": 0.377, "150 K": 0.513, "200 K": 0.619, "250 K": 0.698, "300 K": 0.755, "400 K": 0.828, "500 K": 0.869, "600 K": 0.894}, "notes_on_the_results": {"cautions": ["In cell 2, some interpolated modes away from Γ are imaginary, and are left out."]}}, "minimum_thermal_conductivity": {"method": "Cahill and Pohl's formula, for comparison, with the speeds of sound from Voigt's averages of VASP's r²SCAN+rVV10 elastic constants. For those a learned potential proposed how the ions follow a strain.", "known_error": "For about 75 oxides and nitrides, the value at 300 K was a median 1.0 times the measured one, and 0.7 to 1.6 for eight in ten. Such cells' Young's moduli average about a fifth under the measured ones, so the speeds are probably a tenth low.", "longitudinal_and_transverse_speeds_km_per_s": [4.96, 2.55], "at_300_k_w_per_m_k": 0.9, "at_high_temperature_w_per_m_k": 1.0}, "thermodynamics": {"method": "Our harmonic sums over the same r²SCAN+rVV10 modes of our DFT code, at constant volume.", "known_error": "They weren't checked against measurements. They leave out anharmonicity, expansion, the glass transition and the configurational entropy.", "heat_capacity_j_per_g_k": {"100 K": 0.132, "150 K": 0.196, "200 K": 0.247, "250 K": 0.286, "300 K": 0.315, "400 K": 0.353, "500 K": 0.375, "600 K": 0.388}, "vibrational_entropy_at_300_k_j_per_k_and_mole_of_atoms": 19.9, "zero_point_energy_mev_per_atom": 69.7}, "vibrations": {"method": "Our sums over the same harmonic r²SCAN+rVV10 modes and Allen–Feldman diffusivities of our DFT code, with the cells pooled. A participation ratio is 1 where all atoms share a mode's energy equally.", "known_error": "They weren't checked against measurements. In four cells of various glasses, VASP's wavenumbers agreed within about 5 cm⁻¹ (root mean square). So small a cell describes the lowest band poorly, and overstates a localised mode's participation ratio.", "columns": ["per cent of the modes", "their mean diffusivity in mm²/s", "per cent of the conductivity at 300 K", "their mean participation ratio at Γ", "per cent of the infrared intensity at Γ, by the Born charges of every cell"], "by_wavenumber_per_cm": {"0 to 50": [1.8, 0.853, 6.3, 0.18, 0.1], "50 to 100": [7.8, 0.49, 15.5, 0.23, 0.9], "100 to 150": [10.5, 0.378, 15.9, 0.25, 1.5], "150 to 200": [9.1, 0.316, 11.1, 0.29, 3.2], "200 to 250": [7.7, 0.268, 7.7, 0.32, 5.7], "250 to 300": [6.3, 0.24, 5.4, 0.33, 7.7], "300 to 350": [6.6, 0.26, 5.8, 0.32, 10.8], "350 to 400": [6.4, 0.282, 5.7, 0.32, 10.7], "400 to 450": [6.7, 0.284, 5.6, 0.31, 11.1], "450 to 500": [6.8, 0.302, 5.6, 0.31, 11.1], "500 to 550": [6.1, 0.294, 4.4, 0.28, 10.0], "550 to 600": [5.2, 0.292, 3.5, 0.27, 7.0], "600 to 650": [4.6, 0.284, 2.7, 0.25, 6.2], "650 to 700": [4.1, 0.271, 2.0, 0.24, 5.3], "700 to 750": [3.9, 0.246, 1.6, 0.21, 3.5], "750 to 800": [3.1, 0.192, 0.9, 0.15, 2.1], "800 to 850": [2.4, 0.134, 0.4, 0.1, 2.1], "850 to 900": [0.7, 0.039, 0.0, 0.05, 0.8], "900 to 950": [0.3, 0.03, 0.0, 0.02, 0.3]}}, "dielectric_response": {"method": "Perturbation theory in r²SCAN+rVV10 by our DFT code, on a shifted 2×2×2 mesh, with the ions' part from the harmonic modes at Γ. One soft mode can dominate that part in a cell, so these are medians over every cell.", "known_error": "These weren't themselves checked against measurements. In 356 oxide cells both constants were a median 2% above those of a method in VASP, whose static constant erred by about 25% against measured oxides. That one was 1.6 to 1.8 times too high for five of nine films with much La or Zr, and only 0.4 to 0.6 of the four highest measured constants, those of Nb₂O₅, SrTa₂O₆, LaLuO₃ and a bismuth borate.", "electronic_dielectric_constant": 5.19, "static_dielectric_constant": 20.5, "mean_born_charges_e": {"Al": 2.74, "Hf": 4.57, "N": -3.08, "O": -2.54, "Y": 3.81}}, "run_times": ["r²SCAN+rVV10 relaxation, perturbation theory with a field and Allen–Feldman sums in our DFT code, 6 runs (97 to 104 atoms): 699 to 911 s each on 16 vCPUs (AMD EPYC)."]}